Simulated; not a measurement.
{"property": "core-level binding energies and their shifts (XPS)", "surface": "hydroxylated monoclinic HfO₂(-111), with 2.3 terminal OH and 2.3 bridging OH per nm²", "species": "What this step leaves on the surface.", "step": "Co-reactant's ligand exchange, on hydroxylated monoclinic HfO₂(-111), with 2.3 terminal OH and 2.3 bridging OH per nm²: first Hf(OMe)₄ monomer binds at O–H and loses OMe as MeOH; and in this step H₂O replaces the grafted group's OMe with OH, releasing MeOH", "equation": "O–Hf(OMe)₃* + H₂O → O–Hf(OH)(OMe)₂* + MeOH", "notation": "A star marks what is bound to the surface. The atoms before a grafted atom count the surface's hydrogens that its ligands have taken, and it may be bonded to more. OMe is methoxo.", "molecules": ["Hf(OMe)₄, tetramethoxohafnium", "H₂O, water", "MeOH, methanol"], "structure_from": "r²SCAN+rVV10 in our DFT code relaxed it, after a search with a learned potential. In that functional the step's energy is +0.14 eV, where a negative one is downhill. That doesn't show that the step occurs, and the product may have lower forms.", "series": ["Core levels after a step on several surfaces: first Hf(OMe)₄ monomer binds at X–H and loses OMe as MeOH; and in this step H₂O replaces the grafted group's OMe with OH, releasing MeOH, changing the surface", "Core levels after a step on hydroxylated monoclinic HfO₂(-111), with 2.3 terminal OH and 2.3 bridging OH per nm²: first HfL₄ binds at O–H and loses L as HL; and in this step H₂O replaces the grafted group's L with OH, releasing HL, changing the ligand L"], "slab": "The slab was cut from the bulk crystal, with 3 trilayers, of which the lowest is held. Water was split on it, at places that were sought with the learned potential PET-MAD and ranked in r²SCAN+rVV10. Its back has the same ending, which is held too. Here its cell has 81 O, 37 Hf, 18 H and 2 C in all, on 1.31 nm², which makes 0.76 of the added species per nm². A terminal OH can lean over to bridge two Hf at almost no change of energy, so an adsorbate can move it. On the like face of ZrO₂ every OH is bridging.", "definition": "A binding energy is the energy that takes one electron out of that atom's core shell, with the other electrons relaxed and the nuclei held, as in the main line of an X-ray photoelectron spectrum (XPS). It counts from the clean face's vacuum level, with the substrate's own lines held where they are on the clean face, as spectra are aligned in practice. A measured spectrum counts from the sample's Fermi level, and so lies several eV lower, so it's the distances between the lines here, the substrate's included, that compare with one. A shift is this line less the other, so that a positive one is a higher binding energy. Its initial-state part is the change in the depth of the shell's Kohn–Sham level without a hole, and its final-state part is the rest, which is negative where the hole is better screened. Satellites, multiplets and vibrations are left out.", "method": "Plane-wave PAW DFT in VASP 6.6.1, in r²SCAN, HSE06 and PBEsol, all on that one structure, with a cutoff of 450 eV, real-space projectors, Gaussian smearing of 0.05 eV, the Γ point, and the Coulomb kernel cut off across the vacuum. The PAW files are O, Hf_sv_GW, H and C. Each energy is the difference of two self-consistent total energies, with and without the hole (ΔSCF). The hole is spherical and has no spin, and the rest of the core is frozen. The runs have no spin. The electron leaves the slab. Our own classical correction turns the thin slab, with a hole in every cell, into a thick solid with one hole. It treats the hole as a charge in a layered dielectric (after Komsa and Pasquarello, Phys. Rev. Lett. 110, 095505, 2013), whose permittivity is the slab's own answer to a field in r²SCAN. With a hole the bands' fillings are held, with few or no empty bands, so VASP's warnings of too few bands and of their order are expected. The energy is minimised until a step gains under 3 meV, or for at most 16 steps (twice, if those still gain over 30), in PBEsol from the ground state's orbitals, and then in each other functional from the last one's. That aims at the state which grows out of the ground state, though where the hole pulls an empty level down, electrons can drift into it. Charges are Bader's, from critic2, and count the hole's own. They're only a rough guide to a shift, since a hole makes its atom's basin swell, and the border between two atoms of one element moves easily. So a species' gain of Bader electrons overstates what the hole draws from the slab, most of all where its atom is bonded to the surface. A bond here is a distance within about 0.4 Å of the sum of two covalent radii.", "scale": "The calculation gives only differences, so each functional is made to match one measured line of each element, which no shift depends on: Hf 4f7/2 at 14.2 eV from the Fermi level in hafnium (as given by the X-Ray Data Booklet), with HSE06 made to match r²SCAN on HfCl4 gas instead; O 1s at 539.9 eV in H2O gas (as given by Ozaki et al., 2016); C 1s at 290.84 eV in CH4 gas (as given by Wang and Chong, 2025). ", "known_errors": "Our lab check was on OH, water and small molecules on oxides, half of them on TiO₂. r²SCAN missed 14 measured shifts between two lines of one element in one sample by 0.30 eV on average, or 11% of their mean size (HSE06 by 0.31 eV and PBEsol by 0.29 eV), and by 1.1 at most, and had the right sign in 14 of the 14 of 0.2 eV or more. It missed 4 distances between lines of unlike elements by 0.34 eV on average, or 0.16% (HSE06 by 0.26 eV and PBEsol by 0.53 eV), and by 0.5 at most. That met our own marks. It had no case like this one, with such a species on this sort of substrate, so these values' errors may be larger. A transition metal's own line in a compound is less sure: r²SCAN missed 6 measured shifts of Ti, Cr, Fe and Co between gases by 0.45 eV on average, or 18% (HSE06 by 0.30 eV). The scale of Hf is set in a metallic crystal, and carries over to other materials less well. On such scales r²SCAN's binding energies of gases were off from measurements by -0.1 to +0.1 eV for Sn, -1.2 to -0.3 eV for Ti, -1.1 to -0.3 eV for Cr, +0.3 to +0.4 eV for Fe and +0.2 to +0.9 eV for Co (at most 0.3%), and no other element was tested. A distance between such a line and another element's has that error too, and shifts between like compounds should be surer. On the molecules by which we chose the PAW files, r²SCAN's shifts differed on average from those of all-electron PySCF, whose whole core relaxes, by 0.04 eV for Hf (2%; 3 molecules; 0.25 eV in the final-state part alone), 0.03 eV for O (2%; 8 molecules; 0.05 eV in the final-state part alone) and 0.05 eV for C (1%; 10 molecules; 0.03 eV in the final-state part alone). In tests on a few insulators and semiconductors, a line moved by 0.03 eV on average and 0.16 at most with the holes twice as far apart, at the same coverage (21 holes, in PBEsol); by 0.03 eV on average and 0.10 at most with a thicker slab (9 holes, in PBEsol); by 0.01 eV on average and 0.08 at most with a finer k-mesh (15 holes, in PBEsol); by 0.03 eV on average and 0.13 at most with a cutoff of 600 eV and exact projectors (9 holes, in r²SCAN). Between our thin slabs of one compound, the distance of the substrate's own lines from each other varies by up to about 0.4 eV (0.7 in SrTiO₃). No shift of a surface species from a free molecule was checked against measurements, and such a one also has the error of the face's vacuum level. The lines are for this coverage, and include the field of the species in the other cells. In three PBEsol tests outside metals, a quarter of the coverage moved a line by 0.14 to 0.37 eV, or 14 to 27% of the species' change to the vacuum level. A line also depends on its structure: bonds 0.02 Å shorter moved one molecule's Hf 4f by 0.22 eV.", "substrate": {"about": "Its own lines are of a hole on one atom near the clean slab's middle, which is only 5 Å under its outermost atoms, moved by their initial-state shifts to the mean of that element's atoms there.", "binding_energy_eV": {"Hf 4f7/2": {"r²SCAN": 21.33, "HSE06": 21.31, "PBEsol": 20.97}, "O 1s": {"r²SCAN": 535.2, "HSE06": 535.2, "PBEsol": 535.35}}, "standard_deviation_of_those_atoms'_levels_in_r²SCAN_eV": {"Hf": 0.05, "O": 0.21}, "electronic_permittivity_in_the_slab's_middle_in_r²SCAN": 4.5, "change_of_the_vacuum_level_from_the_clean_face's_in_r²SCAN_eV": -0.72}, "lines": [{"line": "Hf 4f7/2", "atom": "Hf1", "which_is": "Hf in C2H7HfO3, bonded to 3 O, and to 2 O of the surface", "atoms_like_it_with_itself": 1, "bond_lengths_ang": {"O": [1.94, 2.05, 2.06], "surface O": [1.92, 2.12]}, "height_over_the_clean_face's_outermost_heavy_atom_ang": 0.8, "binding_energy_eV": {"r²SCAN": 21.48, "HSE06": 21.47, "PBEsol": 21.14}, "shifts": [{"from": "the substrate's own line", "eV": {"r²SCAN": 0.15, "HSE06": 0.16, "PBEsol": 0.17}, "initial-state_part_in_r²SCAN_eV": -0.31, "final-state_part_in_r²SCAN_eV": 0.46}, {"from": "free Hf(OMe)4's Hf bonded to 4 O", "eV": {"r²SCAN": -0.05, "HSE06": -0.08, "PBEsol": -0.06}, "initial-state_part_in_r²SCAN_eV": 1.05, "final-state_part_in_r²SCAN_eV": -1.1}], "in_r²SCAN": {"bader_charge_without_and_with_the_hole_e": [2.57, 2.73], "species'_gain_of_bader_electrons_with_the_hole": 0.44, "correction_for_the_hole's_images_already_included_eV": 2.63}}, {"line": "O 1s", "atom": "O2", "which_is": "O in C2H7HfO3, bonded to C and Hf, and to Hf of the surface", "atoms_like_it_with_itself": 2, "bond_lengths_ang": {"C": [1.43], "Hf": [2.05], "surface Hf": [2.24]}, "height_over_the_clean_face's_outermost_heavy_atom_ang": 0.4, "binding_energy_eV": {"r²SCAN": 536.94, "HSE06": 536.94, "PBEsol": 537.02}, "shifts": [{"from": "the substrate's own line", "eV": {"r²SCAN": 1.73, "HSE06": 1.74, "PBEsol": 1.67}, "initial-state_part_in_r²SCAN_eV": 0.91, "final-state_part_in_r²SCAN_eV": 0.82}, {"from": "free Hf(OMe)4's O bonded to C and Hf", "eV": {"r²SCAN": 0.05, "HSE06": 0.07, "PBEsol": 0.01}, "initial-state_part_in_r²SCAN_eV": 1.29, "final-state_part_in_r²SCAN_eV": -1.24}], "in_r²SCAN": {"bader_charge_without_and_with_the_hole_e": [-1.25, -0.73], "species'_gain_of_bader_electrons_with_the_hole": 0.22, "range_of_the_like_atoms'_initial-state_shifts_from_this_one_eV": [0.0, 0.21], "correction_for_the_hole's_images_already_included_eV": 2.6}}, {"line": "C 1s", "atom": "C3", "which_is": "C in C2H7HfO3, bonded to 3 H and O", "atoms_like_it_with_itself": 2, "bond_lengths_ang": {"H": [1.09, 1.09, 1.09], "O": [1.43]}, "height_over_the_clean_face's_outermost_heavy_atom_ang": 1.4, "binding_energy_eV": {"r²SCAN": 291.26, "HSE06": 291.3, "PBEsol": 291.16}, "shifts": [{"from": "free Hf(OMe)4's C bonded to 3 H and O", "eV": {"r²SCAN": -0.72, "HSE06": -0.7, "PBEsol": -0.78}, "initial-state_part_in_r²SCAN_eV": 0.52, "final-state_part_in_r²SCAN_eV": -1.24}], "in_r²SCAN": {"bader_charge_without_and_with_the_hole_e": [0.45, -0.61], "species'_gain_of_bader_electrons_with_the_hole": 0.17, "range_of_the_like_atoms'_initial-state_shifts_from_this_one_eV": [0.0, 0.26], "correction_for_the_hole's_images_already_included_eV": 2.72}}, {"line": "O 1s", "atom": "O4", "which_is": "O in C2H7HfO3, bonded to H and Hf", "atoms_like_it_with_itself": 1, "bond_lengths_ang": {"H": [0.95], "Hf": [1.94]}, "height_over_the_clean_face's_outermost_heavy_atom_ang": 2.7, "binding_energy_eV": {"r²SCAN": 537.03, "HSE06": 537.0, "PBEsol": 537.05}, "shifts": [{"from": "the substrate's own line", "eV": {"r²SCAN": 1.83, "HSE06": 1.8, "PBEsol": 1.71}, "initial-state_part_in_r²SCAN_eV": 0.35, "final-state_part_in_r²SCAN_eV": 1.48}, {"from": "free H2O's O bonded to 2 H", "eV": {"r²SCAN": -2.87, "HSE06": -2.9, "PBEsol": -2.85}, "initial-state_part_in_r²SCAN_eV": -0.01, "final-state_part_in_r²SCAN_eV": -2.86}], "in_r²SCAN": {"bader_charge_without_and_with_the_hole_e": [-1.32, -0.78], "species'_gain_of_bader_electrons_with_the_hole": 0.24, "correction_for_the_hole's_images_already_included_eV": 2.92}}, {"line": "Hf 4f7/2", "atom": "Hf5", "which_is": "surface Hf bonded to 6 O, and to O of the species", "atoms_like_it_with_itself": 2, "bond_lengths_ang": {"O": [2.01, 2.08, 2.14, 2.18, 2.21, 2.23], "species O": [2.19]}, "height_over_the_clean_face's_outermost_heavy_atom_ang": -1.6, "binding_energy_eV": {"r²SCAN": 21.5, "HSE06": 21.49, "PBEsol": 21.13}, "shifts": [{"from": "the substrate's own line", "eV": {"r²SCAN": 0.17, "HSE06": 0.18, "PBEsol": 0.16}, "initial-state_part_in_r²SCAN_eV": 0.04, "final-state_part_in_r²SCAN_eV": 0.13}], "in_r²SCAN": {"bader_charge_without_and_with_the_hole_e": [2.67, 2.83], "correction_for_the_hole's_images_already_included_eV": 2.36}}, {"line": "O 1s", "atom": "O6", "which_is": "surface O bonded to 3 Hf, and to Hf of the species", "atoms_like_it_with_itself": 1, "bond_lengths_ang": {"Hf": [2.21, 2.23, 2.27], "species Hf": [2.12]}, "height_over_the_clean_face's_outermost_heavy_atom_ang": -1.3, "binding_energy_eV": {"r²SCAN": 535.34, "HSE06": 535.36, "PBEsol": 535.47}, "shifts": [{"from": "the substrate's own line", "eV": {"r²SCAN": 0.13, "HSE06": 0.17, "PBEsol": 0.13}, "initial-state_part_in_r²SCAN_eV": -0.03, "final-state_part_in_r²SCAN_eV": 0.16}], "in_r²SCAN": {"bader_charge_without_and_with_the_hole_e": [-1.36, -0.82], "correction_for_the_hole's_images_already_included_eV": 2.43}}, {"line": "O 1s", "atom": "O7", "which_is": "surface O bonded to Hf, and to Hf of the species", "atoms_like_it_with_itself": 1, "bond_lengths_ang": {"Hf": [2.05], "species Hf": [1.92]}, "hydrogen_bonds": ["accepted from O, 1.98 Å from the H"], "height_over_the_clean_face's_outermost_heavy_atom_ang": 0.0, "binding_energy_eV": {"r²SCAN": 535.08, "HSE06": 535.07, "PBEsol": 535.21}, "shifts": [{"from": "the substrate's own line", "eV": {"r²SCAN": -0.12, "HSE06": -0.12, "PBEsol": -0.14}, "initial-state_part_in_r²SCAN_eV": -0.29, "final-state_part_in_r²SCAN_eV": 0.17}], "in_r²SCAN": {"bader_charge_without_and_with_the_hole_e": [-1.25, -0.74], "correction_for_the_hole's_images_already_included_eV": 2.53}}], "agreement_of_the_functionals": {"shifts_whose_sign_they_agree_on": 8, "shifts_whose_sign_they_disagree_on": 0, "other_shifts_within_0.1_eV_of_zero_in_one_or_more": 2, "their_mean_span": "0.05 eV, or 6% of the shifts' mean size"}, "clean_face's_top_atoms'_binding_energies_in_r²SCAN_eV": ["O bonded to H and Hf, 0.0 Å deep: 535.96", "Hf bonded to 7 O, 1.9 Å deep: 21.28", "Hf bonded to 7 O, 2.2 Å deep: 21.59", "O bonded to H and 2 Hf, 0.6 Å deep: 536.22", "O bonded to 3 Hf, 1.3 Å deep: 534.75", "O bonded to 3 Hf, 1.2 Å deep: 535.15", "Hf bonded to 6 O, 1.9 Å deep: 21.52", "O bonded to 4 Hf, 2.8 Å deep: 535.51", "O bonded to 3 Hf, 2.0 Å deep: 534.75", "O bonded to 3 Hf, 1.7 Å deep: 535.11", "O bonded to 3 Hf, 3.2 Å deep: 535.19"], "structure": {"about": "In Å, with z along the outward normal. The atoms with lines are numbered, and the rest of the species and the slab's nearest atoms follow.", "cell_ang": [[11.87, 0.0, 0.0], [-4.945, 11.033, 0.0], [0.0, 0.0, 25.0]], "atoms": ["Hf1 0.00 0.00 0.00", "O2 0.85 -1.83 -0.34", "C3 0.93 -2.91 0.59", "O4 -0.07 -0.04 1.94", "Hf5 1.38 2.07 -2.36", "O6 0.47 0.06 -2.07", "O7 -1.78 0.00 -0.72", "C 1.03 2.92 0.69", "O 0.75 1.90 -0.27", "H 0.32 3.74 0.55", "H 0.93 2.51 1.70", "H 2.05 3.29 0.54", "H 1.05 -2.51 1.60", "H 0.02 -3.51 0.54", "H 1.80 -3.52 0.34", "H -0.15 -0.06 2.89", "H -2.70 -1.74 -0.98", "O 2.63 3.61 -2.72", "Hf -1.68 0.45 -2.72", "O 2.35 1.04 -3.88", "O -0.41 2.03 -3.53", "O 3.15 1.21 -1.42", "Hf 0.88 -2.05 -2.57", "O 0.29 3.96 -1.98", "O 3.75 -3.88 -0.77", "O -0.40 -3.64 -1.96", "H 2.93 -5.41 -1.02", "H 3.66 1.93 -0.98", "O -1.19 -1.52 -3.35", "O 4.36 3.56 -0.74", "O -3.64 -0.10 -2.75", "O 2.89 -1.42 -2.53", "H 4.58 -3.93 -0.29", "O -3.21 -2.46 -1.39", "O 1.98 -3.81 -2.69", "O -2.74 2.29 -2.52", "O 2.41 -6.16 -1.40", "H 5.18 3.53 -0.23", "Hf 4.09 0.18 -3.00", "Hf 1.53 5.44 -2.72"]}, "run_times": ["the ground state of a slab in VASP, in PBEsol and then r²SCAN and then HSE06, with its answer to a field (138 atoms): 4,182 s on 16 vCPUs (Intel Xeon).", "a core hole of a slab in VASP, in PBEsol and then r²SCAN and then HSE06, 7 runs (138 atoms): 1,682 to 3,315 s each on 16 vCPUs (AMD EPYC, Intel Xeon)."]}